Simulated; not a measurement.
{"material": "amorphous SiO₂/largely crystalline HfO₂ with an oxide layer of 50% Sr and 50% Ta", "family": "dipole layers between amorphous silica and largely crystalline hafnia", "design": {"dopant": "Ta", "codopant": "Sr", "share": 50}, "added_cations_1e14_per_cm2": {"Sr": 3.63, "Ta": 3.63}, "method": "Learned potentials made this structure. NEP89 quenched the two films, and PET-MAD relaxed them, and then, with every mass set to 25 u, melted the middle of the stack at 5000 K, held it at 3200 K for 4.5 ps, cooled it to 1400 K in 9 ps and then to 100 K, and relaxed it. r²SCAN at 500 eV (PAW, Γ point, dipole correction) then relaxed it for up to 12 steps, towards 0.12 eV/Å. Atoms tagged 0 stayed where the potentials put them, and those tagged 2 moved as one body. The undoped stacks' and crystalline oxides' values were calculated beforehand in the DFT code, with the same PAW files. A threshold shift is the vacuum step of a blank, which is the same stack with a layer of HfO₂, less this stack's.", "check_against_measurements": "This method missed its check: for six elements, differences between mean shifts were 0.32 V off, where 0.25 was allowed and predicting no change gives 0.44. That supports a large change's direction, and not its size. The other quantities are unchecked. Measured with Sr alone, in other stacks: the most negative of five caps of unknown dose (Kirsch et al., Applied Physics Letters, 2008), whose shifts were 0.25 to 0.6 V in size (Sivasubramani et al., VLSI Symposium 2007).", "limits": "There is no silicon channel, gate metal or fixed charge, and the layer was put at the interface by hand. The potentials have no explicit long-range electrostatics. PET-MAD's energies favour large dipoles more than r²SCAN's do, so it probably exaggerates differences between layers. The slab's free faces can set its gap. The melt's height is fixed by an assumed volume for each oxide, which the added thickness mostly repeats.", "note": "This is one small glass. Its step scatters from glass to glass by 0.6 to 1.2 V, depending on the layer, so only the mean of many is a prediction. A state's shares are as the DFT code divides it among the atoms, and another division would give other shares.", "zero_of_the_shifts": "The blank only adds HfO₂ to HfO₂, which should shift nothing, yet its vacuum step lies 0.26 ± 0.05 V from that of the stack with no layer, for an unknown cause. So the zero of these shifts is unsure by about that much, and those from the blank were mostly more negative than the measured ones.", "threshold_shift_of_all_cells_V": {"mean": -0.627, "standard_error": 0.074, "cells": 128, "mean_from_the_stack_with_no_layer": -0.362}, "r2SCAN": {"vacuum_step_hafnia_less_silica_eV": -0.768, "slab_gap_eV": 4.024, "highest_filled_state_shares": {"O": 0.94, "Si": 0.05, "Hf": 0.0, "Sr": 0.01, "Ta": 0.0}, "lowest_empty_state_shares": {"O": 0.4, "Si": 0.03, "Hf": 0.03, "Sr": 0.03, "Ta": 0.51}, "threshold_shift_V": -0.912, "largest_force_left_eV_per_angstrom": 0.335, "dopants": {"Sr": {"effective_coordination_number": 4.93, "oxygen_bond_angstrom": 2.539, "share_of_its_oxygens_on_Si": 0.89, "share_of_its_oxygens_on_Hf": 0.06}, "Ta": {"effective_coordination_number": 4.43, "oxygen_bond_angstrom": 1.896, "share_of_its_oxygens_on_Si": 0.53, "share_of_its_oxygens_on_Hf": 0.35}}, "Si_O_Si_bridges": 38, "oxygens_on_one_Si": 20, "O_O_bonds": 0}, "structure_from_the_learned_potentials": {"cell_angstrom": [10.5, 10.5, 30.0], "elements": "O O Si O O Si O Si Si O O O Si O O O O O O O O O O Si O O O O O Si Si O Si Si O O O O Si O O O O Si Si O Si Si Si O O Si Si O Si O O O Si O O O Si O Si O O Si O O O Si O O Hf O O O Hf O Hf O O O O O O Hf O O Hf O O O O O Hf O Hf O Hf O Hf O Hf Hf O Hf Hf Hf O Hf O O Hf O O Hf O Hf O Hf O O O O O O O O Hf Hf O Hf O O O O Hf O Hf O O O O O O O O Sr O O Ta O O Sr O O O Sr O Ta Sr O Ta Ta", "tags": "1011100100000111101111000110011001011110001000101000001011010010000110101212212112111221121111211222112222122221212121221122122111121112222112121111111111111111111111", "positions_angstrom": [[6.828, 3.029, 12.454], [4.267, 9.809, 8.98], [3.315, 1.526, 11.658], [9.79, 4.621, 17.059], [2.131, 9.249, 10.565], [1.011, 0.326, 6.933], [6.202, 9.382, 7.06], [5.756, 10.38, 15.356], [4.406, 6.244, 7.402], [1.91, 1.123, 5.832], [3.037, 5.492, 7.793], [6.726, 3.792, 5.372], [10.164, 8.204, 6.82], [1.153, 6.634, 10.158], [9.361, 1.791, 13.307], [8.649, 7.25, 14.919], [2.248, 9.433, 13.341], [7.624, 4.59, 7.79], [1.235, 9.161, 16.081], [6.736, 9.155, 15.723], [1.998, 1.839, 12.484], [2.936, 1.257, 10.091], [8.337, 10.475, 8.051], [10.288, 6.881, 9.362], [7.386, 8.302, 9.099], [2.018, 4.213, 9.629], [8.04, 9.383, 11.377], [5.408, 3.419, 7.654], [9.9, 5.67, 8.356], [1.82, 8.29, 17.303], [5.62, 3.819, 11.672], [10.489, 1.35, 7.639], [3.357, 1.663, 6.358], [2.294, 5.569, 10.606], [8.288, 2.269, 6.719], [1.932, 5.149, 12.124], [3.752, 6.282, 10.601], [1.145, 4.832, 14.615], [7.739, 8.007, 10.644], [9.252, 4.658, 5.868], [2.946, 2.609, 7.64], [0.332, 9.541, 6.207], [4.419, 7.966, 12.54], [2.288, 4.052, 7.968], [7.985, 3.82, 6.4], [8.599, 2.178, 9.354], [3.795, 9.417, 13.062], [4.647, 9.438, 7.439], [2.754, 10.22, 9.532], [0.233, 6.815, 6.186], [1.908, 10.267, 8.158], [6.268, 4.406, 8.644], [8.918, 1.454, 7.957], [4.84, 5.424, 6.036], [0.648, 5.414, 13.156], [10.433, 8.205, 8.435], [0.53, 7.016, 13.546], [6.262, 3.883, 10.161], [7.622, 9.087, 7.714], [9.162, 7.136, 10.528], [4.16, 0.255, 6.586], [5.475, 5.844, 8.61], [1.629, 2.428, 17.473], [4.175, 7.852, 7.192], [10.364, 5.351, 6.824], [8.543, 8.26, 6.661], [1.026, 4.237, 6.967], [4.957, 6.729, 11.652], [5.281, 5.248, 12.335], [4.233, 2.712, 5.442], [6.439, 7.151, 11.127], [5.255, 3.833, 6.058], [6.704, 0.898, 14.441], [6.768, 0.644, 24.567], [6.779, 2.565, 20.366], [6.772, 4.143, 24.577], [1.517, 0.641, 24.568], [6.712, 6.139, 16.4], [2.813, 9.384, 24.199], [3.35, 8.593, 17.718], [7.002, 5.881, 20.49], [9.538, 2.391, 22.808], [5.439, 3.906, 17.351], [9.91, 4.674, 12.539], [2.418, 3.932, 17.507], [9.21, 7.643, 24.62], [6.816, 5.89, 22.616], [4.318, 4.341, 18.961], [5.566, 4.178, 20.846], [6.813, 9.393, 22.61], [1.726, 5.913, 20.465], [0.452, 0.65, 21.038], [6.529, 0.665, 20.868], [5.685, 7.622, 20.968], [6.818, 2.4, 22.614], [8.222, 7.415, 20.787], [9.558, 4.149, 19.346], [1.565, 5.887, 22.616], [2.815, 2.387, 24.201], [6.769, 7.644, 24.569], [7.095, 9.256, 20.38], [8.192, 5.618, 18.749], [8.065, 9.39, 24.194], [4.285, 9.386, 22.808], [0.151, 0.641, 23.094], [8.066, 2.389, 24.198], [2.897, 7.895, 20.635], [8.066, 5.89, 24.201], [2.814, 5.885, 24.203], [0.15, 7.64, 23.095], [3.958, 7.637, 24.626], [4.295, 0.571, 18.429], [3.963, 4.136, 24.628], [0.647, 2.539, 18.803], [5.399, 7.638, 23.098], [0.816, 2.703, 16.125], [4.288, 5.888, 22.815], [7.282, 4.361, 17.148], [1.517, 7.637, 24.571], [0.154, 4.141, 23.098], [5.547, 5.982, 19.029], [1.489, 9.428, 20.514], [9.21, 0.638, 24.619], [9.537, 9.391, 22.802], [8.172, 4.13, 20.845], [3.958, 0.632, 24.621], [1.568, 2.397, 22.614], [9.506, 7.977, 17.045], [0.376, 4.039, 20.972], [5.289, 9.522, 19.229], [4.374, 7.654, 19.312], [5.404, 4.14, 23.102], [4.979, 2.236, 19.263], [1.702, 2.254, 20.573], [4.569, 9.798, 14.452], [4.29, 2.39, 22.814], [1.564, 9.388, 22.612], [9.213, 4.138, 24.622], [5.399, 0.638, 23.096], [0.371, 7.674, 20.969], [9.471, 7.759, 19.184], [1.521, 4.14, 24.576], [8.958, 9.597, 19.745], [9.538, 5.89, 22.812], [5.257, 0.603, 16.68], [4.267, 0.215, 12.084], [0.245, 5.864, 19.152], [3.082, 6.03, 18.961], [2.796, 0.536, 20.024], [6.84, 0.771, 10.537], [0.953, 8.634, 18.663], [7.907, 2.946, 18.636], [7.773, 2.348, 13.96], [4.39, 2.788, 11.629], [2.596, 1.182, 17.421], [0.028, 2.857, 11.209], [7.852, 3.456, 15.407], [9.969, 9.533, 14.186], [1.445, 6.746, 16.657], [1.206, 0.775, 14.587], [7.352, 8.129, 18.404], [7.6, 7.733, 16.546], [0.306, 8.895, 11.905], [2.826, 3.934, 20.372], [0.989, 4.84, 16.458], [10.343, 8.044, 15.092]]}, "structure_after_r2SCAN": {"cell_angstrom": [10.5, 10.5, 30.0], "elements": "O O Si O O Si O Si Si O O O Si O O O O O O O O O O Si O O O O O Si Si O Si Si O O O O Si O O O O Si Si O Si Si Si O O Si Si O Si O O O Si O O O Si O Si O O Si O O O Si O O Hf O O O Hf O Hf O O O O O O Hf O O Hf O O O O O Hf O Hf O Hf O Hf O Hf Hf O Hf Hf Hf O Hf O O Hf O O Hf O Hf O Hf O O O O O O O O Hf Hf O Hf O O O O Hf O Hf O O O O O O O O Sr O O Ta O O Sr O O O Sr O Ta Sr O Ta Ta", "tags": "1011100100000111101111000110011001011110001000101000001011010010000110101212212112111221121111211222112222122221212121221122122111121112222112121111111111111111111111", "positions_angstrom": [[6.683, 2.845, 12.58], [4.267, 9.809, 8.98], [3.37, 1.366, 11.708], [10.118, 4.16, 17.055], [2.078, 9.124, 10.5], [1.011, 0.326, 6.933], [6.202, 9.382, 7.06], [5.865, 9.978, 15.372], [4.406, 6.244, 7.402], [1.91, 1.123, 5.832], [3.037, 5.492, 7.793], [6.726, 3.792, 5.372], [10.164, 8.204, 6.82], [1.141, 6.569, 10.168], [9.063, 1.407, 12.69], [8.72, 7.33, 14.763], [2.378, 9.126, 13.231], [7.624, 4.59, 7.79], [1.617, 8.529, 16.097], [6.599, 8.594, 15.75], [2.155, 1.609, 12.696], [2.799, 1.153, 10.189], [8.337, 10.475, 8.051], [10.288, 6.881, 9.362], [7.386, 8.302, 9.099], [2.033, 4.172, 9.615], [8.052, 9.21, 11.456], [5.408, 3.419, 7.654], [9.9, 5.67, 8.356], [2.201, 7.695, 17.355], [5.608, 3.682, 11.669], [10.489, 1.35, 7.639], [3.357, 1.663, 6.358], [2.286, 5.51, 10.603], [8.288, 2.269, 6.719], [1.97, 5.007, 12.102], [3.751, 6.209, 10.604], [1.336, 4.578, 14.619], [7.736, 7.899, 10.628], [9.252, 4.658, 5.868], [2.946, 2.609, 7.64], [0.332, 9.541, 6.207], [4.622, 7.834, 12.518], [2.288, 4.052, 7.968], [7.985, 3.82, 6.4], [8.599, 2.178, 9.354], [3.924, 9.23, 12.989], [4.647, 9.438, 7.439], [2.733, 10.143, 9.535], [0.233, 6.815, 6.186], [1.908, 10.267, 8.158], [6.268, 4.406, 8.644], [8.918, 1.454, 7.957], [4.84, 5.424, 6.036], [0.744, 5.182, 13.21], [10.433, 8.205, 8.435], [0.596, 6.791, 13.573], [6.272, 3.848, 10.168], [7.622, 9.087, 7.714], [9.167, 7.067, 10.517], [4.16, 0.255, 6.586], [5.475, 5.844, 8.61], [1.99, 1.982, 17.516], [4.175, 7.852, 7.192], [10.364, 5.351, 6.824], [8.543, 8.26, 6.661], [1.026, 4.237, 6.967], [5.018, 6.571, 11.606], [5.274, 5.114, 12.326], [4.233, 2.712, 5.442], [6.487, 6.945, 11.027], [5.255, 3.833, 6.058], [6.846, 0.446, 14.433], [7.098, 0.089, 24.606], [7.161, 2.029, 20.362], [7.102, 3.588, 24.616], [1.847, 0.087, 24.607], [7.189, 5.619, 16.324], [3.143, 8.829, 24.238], [3.712, 8.091, 17.778], [7.322, 5.33, 20.528], [9.869, 1.837, 22.847], [5.838, 3.403, 17.402], [10.017, 4.379, 12.654], [2.808, 3.442, 17.556], [9.54, 7.089, 24.659], [7.147, 5.335, 22.655], [4.673, 3.82, 19.006], [5.911, 3.644, 20.869], [7.143, 8.839, 22.649], [2.062, 5.38, 20.522], [0.752, 0.121, 21.076], [7.16, 0.139, 20.803], [6.039, 7.077, 21.01], [7.148, 1.845, 22.653], [8.567, 6.856, 20.774], [9.906, 3.618, 19.381], [1.895, 5.333, 22.655], [3.145, 1.833, 24.24], [7.099, 7.09, 24.608], [7.508, 8.707, 20.382], [8.538, 5.104, 18.785], [8.395, 8.835, 24.233], [4.615, 8.831, 22.847], [0.481, 0.087, 23.133], [8.396, 1.835, 24.237], [3.206, 7.412, 20.67], [8.396, 5.336, 24.24], [3.144, 5.33, 24.242], [0.48, 7.086, 23.134], [4.289, 7.083, 24.665], [4.588, 0.037, 18.513], [4.293, 3.581, 24.667], [0.979, 2.051, 18.818], [5.73, 7.083, 23.137], [1.211, 2.286, 16.14], [4.618, 5.333, 22.854], [7.68, 3.823, 17.147], [1.847, 7.082, 24.61], [0.484, 3.586, 23.137], [5.896, 5.476, 19.049], [1.723, 8.876, 20.538], [9.54, 0.083, 24.658], [9.867, 8.837, 22.841], [8.525, 3.581, 20.869], [4.288, 0.078, 24.66], [1.898, 1.843, 22.654], [9.749, 7.426, 16.98], [0.712, 3.489, 21.009], [5.608, 9.048, 19.36], [4.719, 7.153, 19.396], [5.734, 3.585, 23.141], [5.329, 1.675, 19.323], [2.011, 1.713, 20.617], [4.564, 9.677, 14.447], [4.62, 1.835, 22.853], [1.894, 8.834, 22.651], [9.543, 3.584, 24.661], [5.729, 0.083, 23.135], [0.697, 7.089, 20.996], [9.799, 7.125, 19.147], [1.851, 3.586, 24.615], [9.401, 8.974, 19.732], [9.868, 5.336, 22.851], [5.481, 0.204, 16.727], [4.353, 0.053, 12.037], [0.6, 5.303, 19.186], [3.45, 5.505, 19.086], [3.064, -0.011, 20.025], [7.166, 0.764, 10.727], [1.275, 8.045, 18.666], [8.285, 2.427, 18.625], [7.787, 1.96, 13.865], [4.371, 2.668, 11.55], [2.885, 0.683, 17.429], [0.251, 2.637, 11.27], [8.19, 2.924, 15.363], [10.334, 9.495, 14.386], [1.93, 6.14, 16.847], [1.965, 0.272, 14.902], [7.617, 7.678, 18.382], [7.787, 7.32, 16.501], [0.309, 8.869, 11.975], [3.17, 3.354, 20.395], [1.322, 4.358, 16.463], [10.505, 7.86, 15.095]]}, "run_times": ["melt and quench of 2 cells with the learned potential PET-MAD, 64 runs (166 atoms): 3,141 to 6,192 s each on 4 vCPUs (AMD EPYC).", "r²SCAN relaxation, 128 runs (166 atoms): 117 to 1,399 s each on 16 vCPUs (AMD EPYC, Intel Xeon).", "HSE06 single point, 4 runs (166 atoms): 472 to 750 s each on 16 vCPUs (AMD EPYC, Intel Xeon)."]}